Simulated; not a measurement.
{"formula": "Zn4SeS3", "space_group": "P-43m", "property": "a calculation that gave no result", "of": {"calculation": "a search for hops in a learned potential", "settings": {"ion": "S", "by": "interstitial"}}, "method": {"name": "a search for hops in a learned potential, for the crystal as relaxed in r²SCAN", "program": "UPET 0.3.1, and the DFT code"}, "notes": ["The remaining notes are on the crystal's structure and ground state.", "The gap in r²SCAN is typically 20 to 30% too narrow, by our tests."], "structure": {"cell": {"a": 5.459}, "sites": [["Zn", "4e", 0.2563, 0.2563, 0.2563], ["Se", "1a", 0, 0, 0], ["S", "3c", 0, 0.5, 0.5]], "relaxed_in": "r²SCAN", "starting_structure": "an ordered model of a disordered alloy, made by putting other elements into a structure from the Materials Project or the Crystallography Open Database and relaxing it with the learned potential PET-OMat"}, "ground_state": {"method": "r²SCAN", "program": "dft", "energy_above_hull_meV_per_atom": 8, "magnetic_order": "none"}, "notes_on_the_results": {"notes": ["No barrier is given for interstitial S, since the learned potential PET-MAD lets the extra S bond to another, as a neutral atom would and an ion wouldn't, so it may have missed the ion's own hops. So DFT had no sound path to calculate. The search ran in the learned potential PET-MAD, in a supercell of 64 atoms that repeats every 10.9 Å, with the crystal's lattice held. The interstitial and its saddles were then relaxed again in a cell of 256 atoms (18.9 Å), whose energies are given. The potential has no notion of charge. The interstitial can rest in several forms. Form A is a pair of S atoms 2.03 Å apart that share one S site. Form B, which is 0.30 eV higher, is a pair of S atoms 2.12 Å apart that share one S site. Form C, which is 0.60 eV higher, is at (0.06, 0.15, 0.85), with 2 Zn at 2.21 to 2.59 Å and 1 Se at 2.24 Å (1 atom of Se has moved 1.1 Å). Energies are counted from the interstitial's lowest form. The interstitial's lowest hops are one from form A to form A, of 0.86 Å along ⟨110⟩, with its saddle at 0.02 eV; one from form A to form A, in which 2 atoms move together, by 0.87 and 0.85 Å, at 0.03 eV; one from form B to form B, in which 2 atoms move together, by 1.60 and 1.58 Å, at 0.39 eV; one from form A to form B, in which 2 atoms move together, by 1.69 and 0.91 Å, at 0.39 eV; one from form A to form A, in which 3 atoms move together, by 2.06, 1.05 and 1.05 Å, at 0.62 eV. Of 14 candidate hops, 8 were followed to a saddle. As the potential relaxes them, without DFT, the hops that it followed to a saddle cross the crystal in all three directions at 0.62 eV. That figure doesn't count as a value. Every barrier, place, length and energy here, but the perfect crystal's, comes from structures that the learned potential relaxed and DFT didn't. In the supercell the potential has 0.59 eV for the saddle that limits its own easiest path, and on the same structures, with no atom moved, a second potential, PET-OMat, has 0.55 eV.", "In hindsight, the atoms don't move in step in the hops whose moves are 0.87 and 0.85 Å; and 1.60 and 1.58 Å, though they're said to move together. At the top of each path, at least one of them has under a third of the fastest one's pace, for the length of its move."]}, "run_times": {"this_calculation": ["The learned potential PET-MAD, relaxations and nudged elastic bands for an interstitial's hops (65 atoms, at least 8 paths, minima and saddles relaxed again with 257 atoms): 7.1 min on 16 vCPUs (AMD EPYC)."]}}